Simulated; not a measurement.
{"formula": "Ca2RhPd3Ga4", "space_group": "P-4m2", "property": "plasma frequency and Fermi velocity", "method": {"name": "r²SCAN", "program": "The DFT code and BoltzTraP2 26.3.1", "known_error": "In our tests on 28 metals, its plasma frequencies missed the measured ones by 13% in the median and were mostly too high, most of all in the magnets Fe and FeSn, at 1.7 and 2.6 times the measured."}, "notes": ["BoltzTraP2 interpolated the bands from 276 irreducible k-points. The sums over the Fermi surface are at 300 K, without spin–orbit coupling. The plasma frequency is Drude's, unscreened. All electrons are taken to have one mean free path λ, which isn't calculated. Correlations that make electrons heavier are left out."], "values": {"plasma_frequency_eV": 4.56, "rms_fermi_velocity_1e5_m_per_s": 6.25, "resistivity_times_mean_free_path_1e-16_ohm_m2": 15.7, "lowest_plasma_frequency_eV": 4.2, "highest_plasma_frequency_eV": 4.74, "resistivity_times_mean_free_path_along_best_axis_1e-16_ohm_m2": 14.1, "resistivity_times_mean_free_path_along_worst_axis_1e-16_ohm_m2": 19.9}, "structure": {"cell": {"a": 4.232, "c": 10.353}, "sites": [["Ca", "2g", 0, 0.5, 0.2451], ["Rh", "1a", 0, 0, 0], ["Pd", "1b", 0.5, 0.5, 0], ["Pd", "2g", 0, 0.5, 0.6353], ["Ga", "1c", 0.5, 0.5, 0.5], ["Ga", "1d", 0, 0, 0.5], ["Ga", "2g", 0, 0.5, 0.8752]], "relaxed_in": "r²SCAN", "starting_structure": "a calculated one from the Alexandria database"}, "ground_state": {"method": "r²SCAN", "program": "dft", "energy_above_hull_meV_per_atom": 7, "magnetic_order": "none"}, "notes_on_the_results": {"notes": ["The plasma frequency is 4.74 eV in the ab plane and 4.20 along c, with a root mean square of 4.56. On their own k-mesh, these sums have 0.38 states per eV and atom at the Fermi level.", "The resistivity times λ is 14.1 × 10⁻¹⁶ Ω m² in the ab plane and 19.9 along c, with a harmonic mean of 15.7."]}, "run_times": {"this_property": ["r²SCAN single point with band energies (10 atoms, 256 k-points, bands at 50 k-points): 33 s on 4 vCPUs (AMD EPYC).", "r²SCAN single point with band energies, 4 runs (10 atoms, 256 k-points): from 19 s (bands at 126 k-points) to 35 s (bands at 320 k-points) on 16 vCPUs (AMD EPYC), summing to 1.8 min.", "BoltzTraP2, band interpolation and Boltzmann transport, 3 runs (10 atoms, 9 bands): from 6 s (126 irreducible k-points) to 8 s (50 irreducible k-points) on 4 vCPUs (AMD EPYC), summing to 21 s.", "Together these used 32 vCPU-minutes."]}}